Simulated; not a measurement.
{"formula": "GaAl3N4", "space_group": "Pmn2_1", "property": "point defect", "of": {"defect": "Si on Al's site", "site": ["Al", "2a", 0, 0.8314, 0.4996]}, "method": {"name": "r²SCAN supercell at one k-point, searched from several starting structures in PBEsol, corrected for its size, and set against HSE06's band edges", "program": "VASP 6.6.1, with our DFT code for the band edges and the permittivity, and pydefect 0.10.1 for the correction", "known_error": "Twenty donors' levels were 0.15 eV from measured ones on average, but the seven deeper than 0.1 eV were 0.4 off and the worst 1.4; formation energies were 0.5 eV off for Schottky and Frenkel pairs, nearly all in halides, and a like calculation of neutral oxygen vacancies was 0.8 eV off."}, "notes": ["The remaining notes are on the crystal's structure and ground state.", "The gap in r²SCAN is typically 20 to 30% too narrow, by our tests."], "caution": "Some of these results are doubtful; see the notes after them.", "values": {"host_band_gap_eV": 4.96, "stable_charges": [1, 0], "transition_levels": [{"charges": "+1/0", "above_valence_band_eV": 4.91, "below_conduction_band_eV": 0.06, "kind": "shallow donor"}], "formation_energy_with_fermi_level_at_valence_band_top_eV": {"+1": -2.72, "0": 2.19, "-1": 7.92}, "formation_energy_with_fermi_level_in_mid_gap_eV": -0.24, "growth_for_these_energies": {"favours_the_defect": "most", "chemical_potentials_from_elements_at_0_K_eV": {"Si": -1.25, "Al": -1.96}, "in_equilibrium_with": ["elemental Ga", "solid Si₃N₄ from the Materials Project"]}}, "structure": {"cell": {"a": 6.248, "b": 5.41, "c": 5.039}, "sites": [["Ga", "2a", 0, 0.1661, 0], ["Al", "2a", 0, 0.8314, 0.4996], ["Al", "4b", 0.2499, 0.3339, 0.4995], ["N", "2a", 0, 0.1651, 0.3899], ["N", "2a", 0, 0.8248, 0.876], ["N", "4b", 0.2444, 0.6631, 0.3758]], "relaxed_in": "r²SCAN", "starting_structure": "a calculated one from the Alexandria database"}, "ground_state": {"method": "r²SCAN", "program": "our DFT code", "energy_above_hull_meV_per_atom": 2, "magnetic_order": "none"}, "notes_on_the_results": {"notes": ["Charges from +1 to −1 were calculated, in a supercell of 64 atoms whose images lie 9.7 Å apart. There, at one mean-value k-point, away from Γ, VASP relaxed ten defect structures with PBEsol, and then, with r²SCAN, the best at each charge that the defect held. A relaxation stops, often at its first step in the second functional, once it is predicted to gain under 4 meV more in the first or 8 meV in the second, and that gain is counted. One that runs out of steps may have up to 50 meV left. The size correction (after Kumagai and Oba) uses a static permittivity of 8.1 to 9.4 by axis. Of two sites it is on the one that is lowest at a charge of +1, by 0.04 eV in PBEsol. Its other charges were started only there, and on another site its levels may differ.", "Aligned by the mean electrostatic potential, HSE06's valence-band top lies 0.64 eV below r²SCAN's, and its conduction-band bottom 0.12 eV above r²SCAN's, whose gap is 4.20 eV with the supercell's settings. Unless it is said below, a deep level stays put while those edges move, so its depth changes by that edge's shift.", "The level (+1/0) is shallow: no deeper state of its electron was found by a search that began in PBEsol, and a hydrogen-like model with a calculated band mass of 0.3 free-electron masses binds it by roughly 0.056 eV. No negative state was found to be stable in the gap (though the crossing (+1/−1) lies only 0.35 eV inside the conduction band).", "At a charge of +1, it has 4 N at 1.78 Å, where Al had 4 N at 1.89 Å.", "At a charge of −1 it or the atoms near it can rearrange, but the best such structure that was found misses being stable by 0.76 eV where it comes nearest: it has 4 N at 1.70 to 1.79 Å, where Al had 4 N at 1.89 Å, and one N atom has moved 0.8 Å off its site.", "These energies put the crystal 2 meV per atom above its competing phases of other formulas, which is within the functional's error, so it is taken as level with them, which narrows the chemical potentials' range or fixes them.", "N₂ is taken as no richer than at 1000 K and 1 bar, and all else is at 0 K. With the Fermi level less than 2.72 eV above the valence-band top its energy is below zero, so it would form until it had pushed the Fermi level back.", "Only the nearest neighbours are listed, so longer bonds may be left out. HSE06 often makes so wide a gap too narrow, by a few tenths of an eV or, in the widest, by over 2 eV, so levels may lie further from one edge or both than is given, and one just inside the true gap may be missed. The edges' error also passes into the formation energies of charged states, and of those with a shallow or localised carrier."]}, "run_times": {"this_property": ["Our DFT code, r²SCAN single point (16 atoms, 54 k-points): 5 s on 4 vCPUs (AMD EPYC).", "Our DFT code, HSE06 single point (16 atoms, 36 k-points): 19 s on 16 vCPUs (AMD EPYC).", "Our DFT code, r²SCAN single point with band energies (16 atoms, 108 k-points, bands at 4 k-points): 7 s on 4 vCPUs (AMD EPYC).", "Our DFT code, r²SCAN DFPT Γ-point phonons, permittivity and Born charges with their ground state (16 atoms, 54 k-points, further k-points of its own for the field's response): 25 s on 16 vCPUs (AMD EPYC).", "pydefect, finite-size charge corrections, 15 runs: 2 to 3 s each on 4 vCPUs (AMD EPYC), summing to 33 s.", "Its runs, timed or not, include those on the perfect crystal, and any on an element, but not those behind its hull of competing phases."]}}